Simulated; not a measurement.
{"formula": "La3Zn2Si2", "space_group": "C2/m", "property": "orbital make-up of the electronic states", "method": {"name": "r²SCAN, with Löwdin's projections of the states", "program": "our DFT code", "known_error": "In our tests on 61 crystals, our DFT code and VASP agreed within 0.05 eV on a centre and 1 point on a share nine times in ten, but another choice of orbitals often changes a share by 10 to 60% of itself, and typically moves a centre by 0.1 eV, or by 0.3 for an early metal's d and 0.7 for a metal's p."}, "notes": ["Our DFT code projects the states on free atoms' orbitals, made orthogonal by Löwdin's method, and our own script averages over energy, so counts and shares are approximate.", "A shell's centre is the mean energy of the middle 80% of its filled states, over all its element's atoms, and its marks are the means around their 10% and 90% points. Its count includes its share of the bonds, so a formally empty shell has one too.", "In our tests against measurement (in arXiv:1505.05245 and arXiv:2007.11150), r²SCAN put the d states of Zn and Cd 1.6 to 3.2 eV too high.", "Energies are from the Fermi level, and states are counted down to −12 eV, or −17 for La 5d, Zn 3d and Si 3p. A shell may have gaps between its marks, so its centre is a mean and needn't be a level. Weight in a distant band can pull a mark far out, and the centre too.", "Densities of states are of both spins, and are converged to about 5%, except beside narrow peaks and in dips. Those at the Fermi level are averaged over about 0.1 eV, so beside a steep edge they take in its tail.", "The rest of the states lies in shells that aren't named, such as most elements' outer s, or in no orbital, as between the atoms. Most metals' empty p shells aren't projected on, so their neighbours' counts and shares take in part of that weight.", "The d shell of La is wide enough to take in part of the neighbours' states, so its weight in the filled states and at the Fermi level can be too high.", "The f shell of La is empty in the free atom, so its count is mixed in from other states, and its weight in the filled states and at the Fermi level depends much on the projection."], "caution": "The crystal's structure or ground state is in some doubt; see the notes after the results.", "structure": {"cell": {"a": 11.162, "b": 4.533, "c": 7.072, "beta": 108.39}, "sites": [["La", "2a", 0, 0, 0], ["La", "4i", 0.1773, 0, 0.6013], ["Zn", "4i", 0.2945, 0, 0.0803], ["Si", "4i", 0.4899, 0, 0.6676]], "relaxed_in": "r²SCAN", "starting_structure": "a calculated one from the Alexandria database"}, "values": {"filled_shells": {"La 5d": {"electrons_per_atom": 2.4, "centre_eV": -1.85, "lower_mark_eV": -6.1, "upper_mark_eV": -0.2}, "La 4f": {"electrons_per_atom": 0.2, "centre_eV": -1.32, "lower_mark_eV": -4.6, "upper_mark_eV": -0.2}, "Zn 3d": {"electrons_per_atom": 9.9, "centre_eV": -7.28, "lower_mark_eV": -7.6, "upper_mark_eV": -6.9}, "Si 3p": {"electrons_per_atom": 3.0, "centre_eV": -2.32, "lower_mark_eV": -5.4, "upper_mark_eV": -0.9}}, "states_at_the_fermi_level_per_eV_per_atom": 0.65, "mean_states_per_eV_per_atom_in_ranges_from_the_fermi_level": {"−1.5 to 0 eV": 0.65, "−0.3 to 0 eV": 0.72, "0 to 0.3 eV": 0.55, "0 to 1.5 eV": 0.65}, "shares_at_the_fermi_level_percent": {"La 5d": 60, "Si 3p": 11, "La 4f": 7, "Zn 3d": 1, "the rest": 22}, "states_at_the_fermi_level_per_eV_per_atom_of_its_element": {"La 5d": 0.9, "La 4f": 0.1, "Zn 3d": 0.012, "Si 3p": 0.24}}, "ground_state": {"method": "r²SCAN", "program": "our DFT code", "energy_above_hull_meV_per_atom": 45, "magnetic_order": "none"}, "notes_on_the_results": {"notes": ["Within 1.5 eV of the Fermi level the density of states, per eV and atom and averaged over about 0.1 eV, is highest (0.95) at −1.20 eV. It stays above half of that from −1.43 to −0.98 eV. Within 1.5 eV of the Fermi level it is lowest (0.42) at the lower end of that range.", "The remaining notes are on the crystal's structure and ground state.", "The crystal lies 45 meV per atom above another structure of this formula, one built by analogy with a form of La₃Zn₂Ge₂, in space group Immm."]}, "run_times": {"this_property": ["Our DFT code, r²SCAN single point with density of states (7 atoms, 486 k-points, 2,560-point k-mesh for the density of states): 30 s on 16 vCPUs (AMD EPYC)."]}}